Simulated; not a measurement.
{"formula": "CuMg7O8", "space_group": "P4/mmm", "property": "magnetic moments under pressure", "method": {"name": "r²SCAN, from cells of slightly less and more volume with the shape and atoms relaxed, at 0 K", "program": "dft", "known_error": "In our tests of r²SCAN on three strongly magnetic metals, the net moment's fall with pressure was within 12% of the measured one in two of them, but three times too small in YFe₂, and in 29 crystals whose d ln m/d ln V was 1 or more, another meta-GGA found no magnetic order in half, and typically differed by a factor of two in the rest."}, "notes": ["The remaining notes are on the crystal's structure and ground state.", "Without a U, r²SCAN can turn an insulating oxide or halide with moments into a metal.", "r²SCAN can give a metal moments that are too large, or that the real one lacks, and can choose the wrong order."], "caution": "The crystal's structure or ground state is in some doubt; see the notes after the results.", "structure": {"cell": {"a": 4.211, "c": 8.382}, "sites": [["Cu", "1a", 0, 0, 0], ["Mg", "1b", 0, 0, 0.5], ["Mg", "1c", 0.5, 0.5, 0], ["Mg", "1d", 0.5, 0.5, 0.5], ["Mg", "4i", 0, 0.5, 0.248], ["O", "2e", 0, 0.5, 0.5], ["O", "2f", 0, 0.5, 0], ["O", "2g", 0, 0, 0.2507], ["O", "2h", 0.5, 0.5, 0.2492]], "relaxed_in": "r²SCAN", "starting_structure": "a calculated one, made by putting other elements into a structure from the Materials Project or the Crystallography Open Database and relaxing it with the learned potential PET-OMat"}, "values": {"log_moment_slope_with_log_volume": 0.32, "hydrostatic_bulk_modulus_GPa": 170}, "ground_state": {"method": "r²SCAN", "program": "dft", "energy_above_hull_meV_per_atom": 22, "magnetic_order": "ferromagnetic", "kind_of_order_is_decided_in_this_method": false}, "notes_on_the_results": {"notes": ["With 2% less and more volume (steps of 0.02 in ln V), and the shape and atoms relaxed, in the same magnetic order, the pressure changes by +3.55 and −3.26 GPa, which is a bulk modulus of 170 GPa. Each 1% of volume changes a by 0.34% and c by 0.31%.", "The integral of the spin density's size, which is 0.07 μB per atom, changes by −0.74% when squeezed and by +0.55% when stretched, so d ln m/d ln V is 0.32. The net moment changes by −0.005 and +0.003 μB per formula unit.", "The remaining notes are on the crystal's structure and ground state.", "The magnetic order is undecided, since the lowest states are too close to rank with confidence.", "The Cu ions lie on a symmetry axis and, by a rough count from the net moment, may have their d level partly filled, and no run started from a Jahn–Teller distortion that alternates from ion to ion. So r²SCAN could have missed a gap that needs such a distortion, or an order of the orbitals or charges.", "The ground state's Fermi level lies about 1.2 eV below a gap of about 1.9 eV, with 1 hole between them for every 16 atoms."]}, "run_times": {"this_property": ["r²SCAN relaxation in a fixed cell, 7 runs (16 atoms, 576 k-points, spin-polarised): from 19 s (3 steps) to 26 s (4 steps) on 16 vCPUs (AMD EPYC), summing to 2.7 min."]}}